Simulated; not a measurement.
{"series": "Capture at the (+2/+1) level of Ti_Ga in β-Ga₂O₃, alone and with a neighbouring defect", "what_changes": "the neighbour", "about": "These values are gathered from the members' own records, and the series may have further members that aren't given here. A pair of members is compared in the methods that have both. The methods disagree on it if two put it in opposite orders, each by more than any stated margin, and it's otherwise too close to tell if one is within that margin. Signs are counted likewise. A percentage is null where the mean size is within the margin. Agreement between methods doesn't show that they're right.", "quantities": [{"quantity": "the level above the valence band, in eV", "methods_and_checks": ["DFT, in supercells of 120 to 224 sites, with the screened hybrid HSE06, r²SCAN with 1/ε∞ of exact exchange (DD-r²SCAN), the middle-range hybrid HISS and plain r²SCAN. Each has its own band edges and its own curves, along the line between the two charges' minima. A small v is a vacancy. HSE06's levels passed their lab check, missing 55 measured ones, mostly in Si, Ge and GaN, by 0.13 eV on average (10% of the gap), while HISS's and r²SCAN's failed it. HSE06's differences within a host missed by 0.14 eV, nearly their own mean size, its only three in oxides were about 0.4 eV too shallow, and no gate oxide or silicon nitride was checked."], "members": [{"member": "Ti_Ga–H_i", "note": "It lies on site 2 of Ga's 2 kinds (6 O at a mean 2.00 Å in the crystal). Its own record has further notes.", "HSE06": 3.18, "DD-r²SCAN": 3.65, "HISS": 3.41, "r²SCAN": 2.64}, {"member": "Be_Ga–Ti_Ga", "note": "It lies on site 1 of Ga's 2 kinds (4 O at a mean 1.84 Å in the crystal) and site 2 of Ga's 2 kinds (6 O at a mean 2.00 Å in the crystal). Its own record has further notes. It's outside the gap in r²SCAN. The search for starts, in HSE06 or r²SCAN, met a state well under its own lowest Be_Ga–Ti_Ga(+2), at this charge or another, in which the host had rearranged further or another defect had formed. That state wasn't taken as a start.", "HSE06": 0.31, "DD-r²SCAN": 1.06, "HISS": 0.87, "r²SCAN": -0.31}, {"member": "N_O–Ti_Ga", "note": "It lies on site 2 of Ga's 2 kinds (6 O at a mean 2.00 Å in the crystal) and site 3 of O's 3 kinds (3 Ga at a mean 1.87 Å in the crystal). Its own record has further notes.", "HSE06": 1.39, "DD-r²SCAN": 1.78, "HISS": 1.87, "r²SCAN": 0.33}, {"member": "F_O–Ti_Ga", "note": "It lies on site 1 of O's 3 kinds (3 Ga at a mean 1.91 Å in the crystal) and site 2 of Ga's 2 kinds (6 O at a mean 2.00 Å in the crystal). Its own record has further notes.", "HSE06": 2.86, "DD-r²SCAN": 3.32, "HISS": 3.07, "r²SCAN": 2.33}, {"member": "Si_Ga–Ti_Ga", "note": "It lies on site 1 of Ga's 2 kinds (4 O at a mean 1.84 Å in the crystal) and site 2 of Ga's 2 kinds (6 O at a mean 2.00 Å in the crystal). Its own record has further notes.", "HSE06": 3.24, "DD-r²SCAN": 3.71, "HISS": 3.46, "r²SCAN": 2.7}, {"member": "S_O–Ti_Ga", "note": "It lies on site 1 of O's 3 kinds (3 Ga at a mean 1.91 Å in the crystal) and site 2 of Ga's 2 kinds (6 O at a mean 2.00 Å in the crystal). +2 is never the stable charge. Its own record has further notes.", "r²SCAN": 0.06}, {"member": "Cl_O–Ti_Ga", "note": "It lies on site 1 of O's 3 kinds (3 Ga at a mean 1.91 Å in the crystal) and site 2 of Ga's 2 kinds (6 O at a mean 2.00 Å in the crystal). Its own record has further notes.", "HSE06": 2.9, "DD-r²SCAN": 3.37, "HISS": 3.12, "r²SCAN": 2.36}, {"member": "Ti_Ga–Zn_Ga", "note": "It lies on site 1 of Ga's 2 kinds (4 O at a mean 1.84 Å in the crystal) and site 2 of Ga's 2 kinds (6 O at a mean 2.00 Å in the crystal). Its own record has further notes. It's outside the gap in r²SCAN.", "HSE06": 0.32, "DD-r²SCAN": 1.01, "HISS": 0.82, "r²SCAN": -0.34}, {"member": "Ge_Ga–Ti_Ga", "note": "It lies on site 1 of Ga's 2 kinds (4 O at a mean 1.84 Å in the crystal) and site 2 of Ga's 2 kinds (6 O at a mean 2.00 Å in the crystal). Its own record has further notes.", "HSE06": 3.21, "DD-r²SCAN": 3.68, "HISS": 3.43, "r²SCAN": 2.68}, {"member": "Ti_Ga–Zr_Ga", "note": "It lies on site 2 of Ga's 2 kinds (6 O at a mean 2.00 Å in the crystal) and site 2 of Ga's 2 kinds (6 O at a mean 2.00 Å in the crystal). Its own record has further notes.", "HSE06": 3.17, "DD-r²SCAN": 3.65, "HISS": 3.39, "r²SCAN": 2.63}, {"member": "Sn_Ga–Ti_Ga", "note": "It lies on site 2 of Ga's 2 kinds (6 O at a mean 2.00 Å in the crystal) and site 2 of Ga's 2 kinds (6 O at a mean 2.00 Å in the crystal). Its own record has further notes.", "HSE06": 3.15, "DD-r²SCAN": 3.62, "HISS": 3.37, "r²SCAN": 2.62}, {"member": "Hf_Ga–Ti_Ga", "note": "It lies on site 2 of Ga's 2 kinds (6 O at a mean 2.00 Å in the crystal) and site 2 of Ga's 2 kinds (6 O at a mean 2.00 Å in the crystal). Its own record has further notes.", "HSE06": 3.17, "DD-r²SCAN": 3.64, "HISS": 3.39, "r²SCAN": 2.63}]}, {"quantity": "the mean of the two charges' relaxation energies, in eV", "methods_and_checks": ["DFT, in supercells of 120 to 224 sites, with the screened hybrid HSE06, r²SCAN with 1/ε∞ of exact exchange (DD-r²SCAN), the middle-range hybrid HISS and plain r²SCAN. Each has its own band edges and its own curves, along the line between the two charges' minima. A small v is a vacancy. These missed their lab check: 20 in HSE06, mostly in GaN, were too large by 0.17 eV on average (53% of their mean), as an offset and not a factor, though changes within a host were good to 28%."], "members": [{"member": "Ti_Ga–H_i", "note": "It lies on site 2 of Ga's 2 kinds (6 O at a mean 2.00 Å in the crystal). Its own record has further notes. r²SCAN's rests on an extended curve.", "HSE06": 1.07, "r²SCAN": 0.87}, {"member": "Be_Ga–Ti_Ga", "note": "It lies on site 1 of Ga's 2 kinds (4 O at a mean 1.84 Å in the crystal) and site 2 of Ga's 2 kinds (6 O at a mean 2.00 Å in the crystal). Its own record has further notes. HSE06's and r²SCAN's rest on an extended curve.", "DD-r²SCAN": 1.41, "HISS": 1.52}, {"member": "N_O–Ti_Ga", "note": "It lies on site 2 of Ga's 2 kinds (6 O at a mean 2.00 Å in the crystal) and site 3 of O's 3 kinds (3 Ga at a mean 1.87 Å in the crystal). Its own record has further notes. r²SCAN's rests on an extended curve.", "HSE06": 2.67, "DD-r²SCAN": 2.82, "HISS": 2.82, "r²SCAN": 2.48}, {"member": "F_O–Ti_Ga", "note": "It lies on site 1 of O's 3 kinds (3 Ga at a mean 1.91 Å in the crystal) and site 2 of Ga's 2 kinds (6 O at a mean 2.00 Å in the crystal). Its own record has further notes. r²SCAN's rests on an extended curve.", "DD-r²SCAN": 1.27, "HISS": 1.3}, {"member": "Si_Ga–Ti_Ga", "note": "It lies on site 1 of Ga's 2 kinds (4 O at a mean 1.84 Å in the crystal) and site 2 of Ga's 2 kinds (6 O at a mean 2.00 Å in the crystal). Its own record has further notes. r²SCAN's rests on an extended curve.", "HSE06": 1.08, "HISS": 1.2, "r²SCAN": 0.91}, {"member": "S_O–Ti_Ga", "note": "It lies on site 1 of O's 3 kinds (3 Ga at a mean 1.91 Å in the crystal) and site 2 of Ga's 2 kinds (6 O at a mean 2.00 Å in the crystal). +2 is never the stable charge. Its own record has further notes. r²SCAN's rests on an extended curve.", "HSE06": 1.08}, {"member": "Cl_O–Ti_Ga", "note": "It lies on site 1 of O's 3 kinds (3 Ga at a mean 1.91 Å in the crystal) and site 2 of Ga's 2 kinds (6 O at a mean 2.00 Å in the crystal). Its own record has further notes. r²SCAN's rests on an extended curve.", "HISS": 1.25, "r²SCAN": 1.0}, {"member": "Ti_Ga–Zn_Ga", "note": "It lies on site 1 of Ga's 2 kinds (4 O at a mean 1.84 Å in the crystal) and site 2 of Ga's 2 kinds (6 O at a mean 2.00 Å in the crystal). Its own record has further notes. HSE06's and r²SCAN's rest on an extended curve.", "DD-r²SCAN": 1.34}, {"member": "Ge_Ga–Ti_Ga", "note": "It lies on site 1 of Ga's 2 kinds (4 O at a mean 1.84 Å in the crystal) and site 2 of Ga's 2 kinds (6 O at a mean 2.00 Å in the crystal). Its own record has further notes. r²SCAN's rests on an extended curve.", "HSE06": 1.1, "r²SCAN": 0.88}, {"member": "Ti_Ga–Zr_Ga", "note": "It lies on site 2 of Ga's 2 kinds (6 O at a mean 2.00 Å in the crystal) and site 2 of Ga's 2 kinds (6 O at a mean 2.00 Å in the crystal). Its own record has further notes. r²SCAN's rests on an extended curve.", "HSE06": 1.08, "HISS": 1.2, "r²SCAN": 0.89}, {"member": "Sn_Ga–Ti_Ga", "note": "It lies on site 2 of Ga's 2 kinds (6 O at a mean 2.00 Å in the crystal) and site 2 of Ga's 2 kinds (6 O at a mean 2.00 Å in the crystal). Its own record has further notes. r²SCAN's rests on an extended curve.", "HSE06": 1.1, "r²SCAN": 0.89}, {"member": "Hf_Ga–Ti_Ga", "note": "It lies on site 2 of Ga's 2 kinds (6 O at a mean 2.00 Å in the crystal) and site 2 of Ga's 2 kinds (6 O at a mean 2.00 Å in the crystal). Its own record has further notes. r²SCAN's rests on an extended curve.", "HSE06": 1.08, "HISS": 1.2, "r²SCAN": 0.89}]}, {"quantity": "the classical barrier to capturing an electron, in eV, where the level is in the gap and the curves give one under 2.5", "methods_and_checks": ["DFT, in supercells of 120 to 224 sites, with the screened hybrid HSE06, r²SCAN with 1/ε∞ of exact exchange (DD-r²SCAN), the middle-range hybrid HISS and plain r²SCAN. Each has its own band edges and its own curves, along the line between the two charges' minima. A small v is a vacancy. These missed their lab check: half of 16 in HSE06 were 0.12 to 2.3 eV where the measured activation energy is under 0.09, so a high one doesn't show that the real capture is slow."], "members": [{"member": "Ti_Ga–H_i", "note": "It lies on site 2 of Ga's 2 kinds (6 O at a mean 2.00 Å in the crystal). Its own record has further notes. r²SCAN's rests on an extended curve.", "HSE06": 0.0, "r²SCAN": 0.06}, {"member": "Be_Ga–Ti_Ga", "note": "It lies on site 1 of Ga's 2 kinds (4 O at a mean 1.84 Å in the crystal) and site 2 of Ga's 2 kinds (6 O at a mean 2.00 Å in the crystal). Its own record has further notes. HSE06's is 1.4 to over 2.5, by where the extension begins. DD-r²SCAN's and HISS's rest on an extended curve. In HSE06 the range of the electron's barrier includes an extension from a point at which two orbitals seem to mix, which tends to be too high."}, {"member": "N_O–Ti_Ga", "note": "It lies on site 2 of Ga's 2 kinds (6 O at a mean 2.00 Å in the crystal) and site 3 of O's 3 kinds (3 Ga at a mean 1.87 Å in the crystal). Its own record has further notes. HSE06's, DD-r²SCAN's, HISS's and r²SCAN's rest on an extended curve.", "HSE06": 0.09, "DD-r²SCAN": 0.01, "HISS": 0.06, "r²SCAN": 0.05}, {"member": "F_O–Ti_Ga", "note": "It lies on site 1 of O's 3 kinds (3 Ga at a mean 1.91 Å in the crystal) and site 2 of Ga's 2 kinds (6 O at a mean 2.00 Å in the crystal). Its own record has further notes. HSE06's and r²SCAN's rest on an extended curve.", "HSE06": 0.0, "r²SCAN": 0.03}, {"member": "Si_Ga–Ti_Ga", "note": "It lies on site 1 of Ga's 2 kinds (4 O at a mean 1.84 Å in the crystal) and site 2 of Ga's 2 kinds (6 O at a mean 2.00 Å in the crystal). Its own record has further notes. r²SCAN's rests on an extended curve.", "HSE06": 0.0, "DD-r²SCAN": 0.09, "r²SCAN": 0.09}, {"member": "S_O–Ti_Ga", "note": "It lies on site 1 of O's 3 kinds (3 Ga at a mean 1.91 Å in the crystal) and site 2 of Ga's 2 kinds (6 O at a mean 2.00 Å in the crystal). +2 is never the stable charge. Its own record has further notes."}, {"member": "Cl_O–Ti_Ga", "note": "It lies on site 1 of O's 3 kinds (3 Ga at a mean 1.91 Å in the crystal) and site 2 of Ga's 2 kinds (6 O at a mean 2.00 Å in the crystal). Its own record has further notes. HSE06's, DD-r²SCAN's, HISS's and r²SCAN's rest on an extended curve.", "HSE06": 0.0, "r²SCAN": 0.03}, {"member": "Ti_Ga–Zn_Ga", "note": "It lies on site 1 of Ga's 2 kinds (4 O at a mean 1.84 Å in the crystal) and site 2 of Ga's 2 kinds (6 O at a mean 2.00 Å in the crystal). Its own record has further notes. HSE06's, DD-r²SCAN's and HISS's rest on an extended curve."}, {"member": "Ge_Ga–Ti_Ga", "note": "It lies on site 1 of Ga's 2 kinds (4 O at a mean 1.84 Å in the crystal) and site 2 of Ga's 2 kinds (6 O at a mean 2.00 Å in the crystal). Its own record has further notes. r²SCAN's rests on an extended curve.", "HSE06": 0.0, "DD-r²SCAN": 0.09, "r²SCAN": 0.07}, {"member": "Ti_Ga–Zr_Ga", "note": "It lies on site 2 of Ga's 2 kinds (6 O at a mean 2.00 Å in the crystal) and site 2 of Ga's 2 kinds (6 O at a mean 2.00 Å in the crystal). Its own record has further notes. r²SCAN's rests on an extended curve.", "HSE06": 0.0, "r²SCAN": 0.06}, {"member": "Sn_Ga–Ti_Ga", "note": "It lies on site 2 of Ga's 2 kinds (6 O at a mean 2.00 Å in the crystal) and site 2 of Ga's 2 kinds (6 O at a mean 2.00 Å in the crystal). Its own record has further notes. r²SCAN's rests on an extended curve.", "HSE06": 0.0, "r²SCAN": 0.05}, {"member": "Hf_Ga–Ti_Ga", "note": "It lies on site 2 of Ga's 2 kinds (6 O at a mean 2.00 Å in the crystal) and site 2 of Ga's 2 kinds (6 O at a mean 2.00 Å in the crystal). Its own record has further notes. r²SCAN's rests on an extended curve.", "HSE06": 0.0, "r²SCAN": 0.06}]}, {"quantity": "the classical barrier to capturing a hole, in eV, where the level is in the gap and the curves give one under 2.5", "methods_and_checks": ["DFT, in supercells of 120 to 224 sites, with the screened hybrid HSE06, r²SCAN with 1/ε∞ of exact exchange (DD-r²SCAN), the middle-range hybrid HISS and plain r²SCAN. Each has its own band edges and its own curves, along the line between the two charges' minima. A small v is a vacancy. These missed their lab check: half of 16 in HSE06 were 0.12 to 2.3 eV where the measured activation energy is under 0.09, so a high one doesn't show that the real capture is slow."], "members": [{"member": "Ti_Ga–H_i", "note": "It lies on site 2 of Ga's 2 kinds (6 O at a mean 2.00 Å in the crystal). Its own record has further notes."}, {"member": "Be_Ga–Ti_Ga", "note": "It lies on site 1 of Ga's 2 kinds (4 O at a mean 1.84 Å in the crystal) and site 2 of Ga's 2 kinds (6 O at a mean 2.00 Å in the crystal). Its own record has further notes. DD-r²SCAN's rests on an extended curve.", "DD-r²SCAN": 0.02, "HISS": 0.07}, {"member": "N_O–Ti_Ga", "note": "It lies on site 2 of Ga's 2 kinds (6 O at a mean 2.00 Å in the crystal) and site 3 of O's 3 kinds (3 Ga at a mean 1.87 Å in the crystal). Its own record has further notes."}, {"member": "F_O–Ti_Ga", "note": "It lies on site 1 of O's 3 kinds (3 Ga at a mean 1.91 Å in the crystal) and site 2 of Ga's 2 kinds (6 O at a mean 2.00 Å in the crystal). Its own record has further notes."}, {"member": "Si_Ga–Ti_Ga", "note": "It lies on site 1 of Ga's 2 kinds (4 O at a mean 1.84 Å in the crystal) and site 2 of Ga's 2 kinds (6 O at a mean 2.00 Å in the crystal). Its own record has further notes."}, {"member": "S_O–Ti_Ga", "note": "It lies on site 1 of O's 3 kinds (3 Ga at a mean 1.91 Å in the crystal) and site 2 of Ga's 2 kinds (6 O at a mean 2.00 Å in the crystal). +2 is never the stable charge. Its own record has further notes. r²SCAN's rests on an extended curve.", "HSE06": 0.01}, {"member": "Cl_O–Ti_Ga", "note": "It lies on site 1 of O's 3 kinds (3 Ga at a mean 1.91 Å in the crystal) and site 2 of Ga's 2 kinds (6 O at a mean 2.00 Å in the crystal). Its own record has further notes."}, {"member": "Ti_Ga–Zn_Ga", "note": "It lies on site 1 of Ga's 2 kinds (4 O at a mean 1.84 Å in the crystal) and site 2 of Ga's 2 kinds (6 O at a mean 2.00 Å in the crystal). Its own record has further notes.", "DD-r²SCAN": 0.01, "HISS": 0.05}, {"member": "Ge_Ga–Ti_Ga", "note": "It lies on site 1 of Ga's 2 kinds (4 O at a mean 1.84 Å in the crystal) and site 2 of Ga's 2 kinds (6 O at a mean 2.00 Å in the crystal). Its own record has further notes."}, {"member": "Ti_Ga–Zr_Ga", "note": "It lies on site 2 of Ga's 2 kinds (6 O at a mean 2.00 Å in the crystal) and site 2 of Ga's 2 kinds (6 O at a mean 2.00 Å in the crystal). Its own record has further notes."}, {"member": "Sn_Ga–Ti_Ga", "note": "It lies on site 2 of Ga's 2 kinds (6 O at a mean 2.00 Å in the crystal) and site 2 of Ga's 2 kinds (6 O at a mean 2.00 Å in the crystal). Its own record has further notes."}, {"member": "Hf_Ga–Ti_Ga", "note": "It lies on site 2 of Ga's 2 kinds (6 O at a mean 2.00 Å in the crystal) and site 2 of Ga's 2 kinds (6 O at a mean 2.00 Å in the crystal). Its own record has further notes."}]}]}